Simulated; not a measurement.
{"formula": "HgCdAsBr", "space_group": "Pmma", "property": "electronic permittivity and Born charges", "method": {"name": "HSE06 perturbation theory, with the ions held, on the structure from r²SCAN+rVV10", "program": "dft", "known_error": "In our tests of HSE06 on 19 crystals without moments, the electronic permittivity was typically 2% from the measured one, and at worst 35% too low."}, "notes": ["The indices and the reflectance, at normal incidence, hold well below the gap and above the vibrations, and the polarisability is by Clausius and Mossotti's relation. A single permittivity is a mean over directions, and the single index and the reflectance follow from the mean electronic permittivity. The principal indices are listed lowest first, and the birefringence is their spread.", "Tensors have x along a and y in the plane of a and b, and a Born tensor is that of the atom at its site's listed position, with a row for each direction of the field. An element's sites are numbered in the structure's order.", "The structure's stability wasn't tested in HSE06.", "The values leave out spin–orbit coupling.", "The remaining notes are on the crystal's structure and ground state.", "The gap in r²SCAN+rVV10 is typically 20 to 30% too narrow, by our tests."], "caution": "Some of these results are doubtful; see the notes after them.", "structure": {"cell": {"a": 10.923, "b": 4.72, "c": 9.442}, "sites": [["Hg", "2a", 0, 0, 0], ["Hg", "2e", 0.25, 0, 0.2679], ["Cd", "4j", 0.0747, 0.5, 0.7146], ["As", "4i", 0.0215, 0, 0.2652], ["Br", "2f", 0.25, 0.5, 0.5108], ["Br", "2f", 0.25, 0.5, 0.9325]], "relaxed_in": "r²SCAN+rVV10", "starting_structure": "a calculated one from the Materials Project"}, "values": {"electronic_permittivity": 5.95, "refractive_index": 2.44, "principal_refractive_indices": [2.351, 2.446, 2.518], "birefringence": 0.167, "reflectance_below_the_gap": 0.175, "electronic_polarisability_Å3_per_formula_unit": 18.1, "electronic_permittivity_tensor": [[6.34, 0, 0], [0, 5.98, 0], [0, 0, 5.53]], "born_charges_e": [{"site": "Hg1", "mean": 0.93, "tensor": [[0.67, 0, 0.58], [0, 0.31, 0], [0.1, 0, 1.8]]}, {"site": "Hg2", "mean": 1.15, "tensor": [[2.31, 0, 0], [0, 0.19, 0], [0, 0, 0.94]]}, {"site": "Cd", "mean": 2.11, "tensor": [[2.21, 0, -0.14], [0, 2.5, 0], [-0.6, 0, 1.63]]}, {"site": "As", "mean": -1.36, "tensor": [[-1.33, 0, -0.2], [0, -1.65, 0], [0.03, 0, -1.1]]}, {"site": "Br1", "mean": -1.86, "tensor": [[-2.14, 0, 0], [0, -1.06, 0], [0, 0, -2.39]]}, {"site": "Br2", "mean": -1.72, "tensor": [[-2.59, 0, 0], [0, -1.15, 0], [0, 0, -1.41]]}]}, "ground_state": {"method": "r²SCAN+rVV10", "program": "dft", "energy_above_hull_meV_per_atom": 27, "magnetic_order": "none"}, "notes_on_the_results": {"notes": ["Those differ slightly, which adds to the error of any difference between the runs, and can by itself fail a check.", "The field's k-mesh was a little too coarse. So HSE06's response is corrected by two thirds of the change that r²SCAN shows from that mesh to a converged one, since HSE06's electronic permittivity changed by about that share in our tests. Uncorrected, the mean electronic permittivity is 5.90.", "Light that passes straight through the layers has indices of 2.446 and 2.518, which differ by 0.072."]}, "run_times": {"this_property": ["HSE06 single point (16 atoms, 8 k-points): 16 s on 16 vCPUs (AMD EPYC).", "HSE06 DFPT permittivity and Born charges with their ground state (16 atoms, 8 k-points): 19 min on 16 vCPUs (AMD EPYC).", "HSE06 DFPT permittivity and Born charges with their ground state (16 atoms, 54 k-points): 8.0 h on 32 vCPUs (AMD EPYC).", "r²SCAN DFPT permittivity and Born charges with their ground state (16 atoms, 8 k-points): 4.9 min on 4 vCPUs (AMD EPYC).", "r²SCAN DFPT permittivity and Born charges with their ground state (16 atoms, 54 k-points): 5.1 min on 16 vCPUs (AMD EPYC).", "r²SCAN DFPT permittivity and Born charges with their ground state (16 atoms, 36 k-points, 200-point k-mesh for the density and further k-points of its own for the field's response): 2.8 min on 16 vCPUs (AMD EPYC).", "Together these used 263 vCPU-hours."]}}